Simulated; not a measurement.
{"formula": "Ba2NiOsO6", "space_group": "Fm-3m", "property": "band gap", "method": {"name": "HSE06, without phonons or spin–orbit coupling", "program": "The DFT code, with its own PAW data", "known_error": "In our tests on 44 magnetic insulators of 3d metals, HSE06 missed the measured gap, mostly an edge of absorption, by 0.7 eV on average, and was usually too wide."}, "notes": ["HSE06 with spin–orbit coupling isn't set up here for magnets.", "Spin–orbit coupling, which is left out, may change this gap.", "An atomic sphere holds only a third to three quarters of a 4d or 5d ion's spin.", "The remaining notes are on the crystal's structure and ground state.", "The magnetic orders were compared without spin–orbit coupling, which is strong on Os, and can change which is lowest.", "r²SCAN+U can choose the wrong magnetic order, or give one to a crystal that really has none."], "caution": "Some of these results are doubtful; see the notes after them.", "structure": {"cell": {"a": 8.053}, "sites": [["Ba", "8c", 0.25, 0.25, 0.25], ["Ni", "4a", 0, 0, 0], ["Os", "4b", 0.5, 0.5, 0.5], ["O", "24e", 0.2601, 0, 0]], "relaxed_in": "r²SCAN+U (U = 2.4 eV on Ni)", "starting_structure": "a calculated one from the Open Quantum Materials Database"}, "values": {"band_gap_eV": 0.82, "gap_type": null, "least_direct_gap_eV": null, "band_gap_with_spin_orbit_eV": null, "sizes_of_the_largest_moments_within_atomic_spheres_μB": {"Ni": 1.79, "Os": 1.08, "O": 0.13}}, "measured": ["Measured: ordered moment 2.13 μB (for Ni, 5 K, neutron powder diffraction in 45 kOe).", "Measured: ordered moment 0.3 μB (for Os, 5 K, neutron powder diffraction in zero field)."], "ground_state": {"method": "r²SCAN+U", "program": "dft", "energy_above_hull_meV_per_atom": 0, "band_gap_eV": 0.0, "band_gap_with_spin_orbit_eV": 0.0, "magnetic_order": "ferromagnetic"}, "notes_on_the_results": {"notes": ["By itself the majority spin has a gap of 0.82 eV, and the minority spin one of 2.76.", "The band edges were sought over the whole zone, but the least direct gap wasn't.", "HSE06's state is the lowest that the DFT code found in a search among other orbitals, spin states and valences, in the ground state's cell and magnetic order.", "It lies 27 meV per atom below the state that HSE06 reaches without a search, which has no gap.", "Its electrons have less symmetry than the structure, which wasn't relaxed in that state.", "A distortion would probably widen the gap.", "The search can miss a lower state, and doesn't try orders of the charges or orbitals that need a larger cell.", "The gap is from a k-mesh of 125 points, and changes by under 1% on one of 343.", "HSE06 can hold up moments and open a false gap in a compound of a 4d or 5d metal that is really a metal, as many ruthenates and molybdates are.", "The structure was relaxed as a metal's, since r²SCAN+U leaves it no gap.", "The remaining notes are on the crystal's structure and ground state.", "The Os ions lie on a symmetry axis and, by a rough count from the net moment, may have their d level partly filled. Uniform strains that split it led to no clearly lower state, but no run started from a Jahn–Teller distortion that alternates from ion to ion. So r²SCAN+U could have missed a gap that needs such a distortion, or an order of the orbitals or charges.", "The crystal comes out as a metal with its U, which suits insulators: a U favours moments, and an order of charges or orbitals that would open a gap can be missed."]}, "run_times": {"this_property": ["HSE06 single point (10 atoms, 5×5×5 k-mesh, spin-polarised): 44 s on 16 vCPUs (Intel Xeon).", "HSE06 search for a lower state of the electrons (10 atoms, 5×5×5 k-mesh, spin-polarised): 30 min on 16 vCPUs (Intel Xeon).", "HSE06 single point with a search for the band edges (10 atoms, 5×5×5 k-mesh, spin-polarised): 67 s on 16 vCPUs (Intel Xeon).", "HSE06 single point with a search for the band edges, on a denser k-mesh (10 atoms, 7×7×7 k-mesh, spin-polarised): 2.6 min on 16 vCPUs (Intel Xeon).", "Together these used 9.1 vCPU-hours."]}}